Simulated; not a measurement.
{"formula": "Sr2CaIrO6", "space_group": "P2_1/c", "property": "refractive index and optical absorption", "method": {"name": "r²SCAN by independent particles, moved to HSE06's gap, without excitons, local fields, phonons or spin–orbit coupling", "program": "dft", "known_error": "We have no test on magnets, and in our tests on 54 other crystals with direct gaps over 1.2 eV, it missed the refractive index measured below the gap by 3% on average."}, "notes": ["Spin–orbit coupling, which is left out, may change the gap and this spectrum.", "The onsets share the error of HSE06's gap. In our one test on a magnet of a 4d or 5d metal HSE06's gap was about 2 eV wider than the measured one, and in 44 magnetic insulators of 3d metals it missed by 0.7 eV on average.", "Coordinates of k are in the reciprocal axes of the conventional cell.", "The remaining notes are on the crystal's structure and ground state.", "The magnetic orders were compared without spin–orbit coupling, which is strong on Ir, and can change which is lowest.", "r²SCAN can choose the wrong magnetic order, or give one to a crystal that really has none."], "caution": "Some of these results are doubtful; see the notes after them.", "structure": {"cell": {"a": 5.751, "b": 5.856, "c": 9.969, "beta": 124.9}, "sites": [["Sr", "4e", 0.2596, 0.0437, 0.7497], ["Ca", "2a", 0, 0, 0], ["Ir", "2d", 0.5, 0, 0.5], ["O", "4e", 0.1931, 0.0232, 0.2716], ["O", "4e", 0.2702, 0.69, 0.0391], ["O", "4e", 0.3585, 0.2313, 0.0445]], "relaxed_in": "r²SCAN", "starting_structure": "a calculated one from the Materials Project"}, "values": {"refractive_index_at_long_wavelengths": 2.31, "electronic_permittivity": 5.32, "refractive_index_at_589_nm": 2.74, "refractive_index_at_589_nm_by_polarisation": {"at 16° from a": 2.64, "along b": 2.69, "at 19° from c": 2.88}, "birefringence_at_long_wavelengths": 0.061, "birefringence_at_589_nm": 0.236, "abbe_number": null, "onset_of_direct_absorption_at_1_per_μm_eV": 2.22, "onset_above_band_gap_eV": 0.41, "onset_of_direct_absorption_at_10_per_μm_eV": 2.37, "direct_absorption_at_589_nm_per_μm": 0.48, "efficiency_of_an_ideal_solar_cell_0.5_μm_thick_by_direct_absorption_percent": 16.0}, "ground_state": {"method": "r²SCAN", "program": "dft", "energy_above_hull_meV_per_atom": 0, "magnetic_order": "antiferromagnetic"}, "notes_on_the_results": {"notes": ["Every transition is moved up by 1.17 eV, which makes the least direct gap 1.96 eV, as in HSE06. The band gap in HSE06 is 1.81 eV, and without phonons nothing is absorbed between the two.", "The transition across r²SCAN's least direct gap, at the zone-boundary point k = (0, 0, 0.5), is weak: its Kane energy 2|p|²/m is 0.02 eV, as a mean over polarisations. The first transition at that point whose mean Kane energy is 1 eV or more lies 1.10 eV higher.", "Some polarisation reaches 1 per μm at 2.17 eV, and at 2.29 eV all of them do, a spread of 0.12 eV.", "Up to 9 eV, the mean ε₂, smoothed, has peaks of 6.3 at 2.5 eV, 9.4 at 3.8 eV, 1.2 at 5.5 eV and 5.0 at 7.6 eV.", "Light of 589 nm lies above the direct gap, so the index there is the real part of a complex one, which we haven't tested and which can change fast with the wavelength. The mean index rises by 0.3876 from 656 to 486 nm, for an Abbe number of 4.5, which doesn't count, since the crystal absorbs at or near those wavelengths.", "Sunlight (AM1.5G) offers 19.3 mA/cm² above the band gap of 1.81 eV, of which a film 500 nm thick on a mirror, with no reflection at its front, absorbs 11.6. With only the radiative loss of a perfect absorber with that gap, a film's efficiency would be 16.0%. That is as uncertain as the absorption near the edge.", "The shift exceeds the gap that it corrects, so the strength of the absorption near the edge is uncertain. Where that absorption is strong, the index is uncertain too, even at long wavelengths. In a magnet one shift for all transitions is crude, and those within an ion's own shell, which colour many such crystals, are missing. If p, d or f levels of Ir form a band edge, spin–orbit coupling mixes them, which can brighten a weak or forbidden transition, though not one that parity forbids, and can shrink the spread between polarisations.", "The remaining notes are on the crystal's structure and ground state.", "Without a U, the gap in r²SCAN of a compound with moments on an open d shell can be several times too narrow."]}, "run_times": {"this_property": ["HSE06 single point with band energies (20 atoms, 30 k-points, bands at 3 k-points, spin-polarised): 2.6 min on 16 vCPUs (AMD EPYC).", "r²SCAN single point with independent-particle optics, 2 runs (20 atoms, 150 k-points, spin-polarised): 51 s (1 k-point for the optics, 66 empty bands) and 14 min (100 empty bands) on 16 vCPUs (AMD EPYC).", "Together these used 4.7 vCPU-hours."]}}